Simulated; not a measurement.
{"formula": "KHg2PdF8", "space_group": "P-1", "property": "electric field gradients and quadrupole couplings", "method": {"name": "r²SCAN", "program": "dft", "known_error": "These runs use the DFT code's usual PAW data, as the ground state did."}, "notes": ["The gradients are for atoms at rest. Vzz is the tensor's principal value of largest size. A coupling is the size of eQVzz/h, for the isotope's tabulated quadrupole moment Q (Stone, IAEA, INDC(NDS)-0833, 2021). A site's number counts its element's sites in the structure's order.", "Spin–orbit coupling is left out, which can move the gradients at and beside Hg. In our tests it moved some heavy elements' by next to nothing, and Bi's in Bi₂Se₃ by over half.", "We haven't compared a gradient at Hg with measurement, so the known error doesn't cover it.", "The gradients are those of the magnetic state, whose order, uneven filling of the orbitals or slight distortion can give a site a gradient or an asymmetry that the structure's symmetry forbids. Where it makes a site's atoms differ, the largest is given. An NQR line leaves out the hyperfine field of that order, which would split it.", "The remaining notes are on the crystal's structure and ground state.", "r²SCAN can choose the wrong magnetic order, or give one to a crystal that really has none."], "caution": "The crystal's structure or ground state is in some doubt; see the notes after the results.", "structure": {"cell": {"a": 4.594, "b": 5.461, "c": 7.455, "alpha": 95.16, "beta": 89.78, "gamma": 93.83}, "sites": [["K", "1a", 0, 0, 0], ["Hg", "2i", 0.4715, 0.4869, 0.7423], ["Pd", "1b", 0, 0, 0.5], ["F", "2i", 0.0725, 0.7611, 0.2917], ["F", "2i", 0.069, 0.7671, 0.6774], ["F", "2i", 0.4156, 0.2357, 0.5165], ["F", "2i", 0.4977, 0.2622, 0.0352]], "relaxed_in": "r²SCAN", "starting_structure": "a calculated one from the Alexandria database"}, "values": {"sites": {"K": {"Vzz_1e21_V_per_m2": 1.93, "asymmetry": 0.39, "isotope": "39K", "quadrupole_coupling_size_MHz": 2.81, "highest_NQR_line_MHz": 1.44}, "Hg": {"Vzz_1e21_V_per_m2": -37.7, "asymmetry": 0.45, "Vzz_axis": "towards a neighbouring F", "isotope": "201Hg", "quadrupole_coupling_size_MHz": 353, "highest_NQR_line_MHz": 182}, "Pd": {"Vzz_1e21_V_per_m2": null}, "F1": {"Vzz_1e21_V_per_m2": 16.2, "asymmetry": 0.27}, "F2": {"Vzz_1e21_V_per_m2": 18.6, "asymmetry": 0.14}, "F3": {"Vzz_1e21_V_per_m2": 12.4, "asymmetry": 0.71}, "F4": {"Vzz_1e21_V_per_m2": 14.3, "asymmetry": 0.09}}}, "ground_state": {"method": "r²SCAN", "program": "dft", "energy_above_hull_meV_per_atom": 59, "magnetic_order": "antiferromagnetic"}, "notes_on_the_results": {"notes": ["In 10²¹ V/m², Vzz comes out as −9.04 (asymmetry 0.10) at Pd. That isn't given as a value, since it's what is left of large parts that cancel, on which our codes have disagreed.", "The remaining notes are on the crystal's structure and ground state.", "Without a U, the gap in r²SCAN of a compound with moments on an open d shell can be several times too narrow."]}, "run_times": {"this_property": ["r²SCAN single point with electric field gradients (24 atoms, 120 k-points, spin-polarised): 50 s on 16 vCPUs (Intel Xeon)."]}}